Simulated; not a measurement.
{"formula": "Bi2MnInO6", "space_group": "P1", "property": "infrared spectrum", "method": {"name": "r²SCAN+U (U = 1.7 eV on Mn), from the harmonic vibrations at Γ and the Born charges, with those charges from Berry phases, and with the electronic permittivity in HSE06", "program": "dft", "known_error": "In our tests of r²SCAN on 200 measured infrared and Raman lines of 41 crystals, half of the frequencies were within 1.6% and nine in ten within 7%, soft ones worst, but no intensity was compared with a measurement; none of those tests was on a magnet."}, "notes": ["In our tests HSE06's electronic permittivity was 5% below the measured one in MnO, and 7 to 25% below PBEsol+U's in four oxides.", "By symmetry, the optical modes are 27A, seen in both Raman and infrared spectra.", "Only a few kinds of bond are examined in naming a mode's motion, so it may also stretch others.", "The lines are at their harmonic, transverse frequencies. Stability away from Γ wasn't calculated. Intensities are areas, averaged over directions and for a mole of the formula as it's written. A relative one has the largest as 100. Only the main shares of the kinetic energy are given.", "r²SCAN can greatly overstate the polar distortion of a salt of Pb or Bi, and the frequencies and the static permittivity may then be well off.", "The values leave out spin–orbit coupling.", "The remaining notes are on the crystal's structure and ground state.", "In our tests on oxides, the gap in r²SCAN with a U missed measured ones by 0.5 eV on average, and was about as often too wide as too narrow.", "r²SCAN+U can choose the wrong magnetic order, or give one to a crystal that really has none."], "structure": {"cell": {"a": 5.511, "b": 5.68, "c": 5.847, "alpha": 118.57, "beta": 117.42, "gamma": 90.43}, "sites": [["Bi", "1a", 0, 0, 0], ["Bi", "1a", 0.4708, 0.4914, 0.9851], ["Mn", "1a", 0.708, 0.1394, 0.4136], ["In", "1a", 0.2056, 0.6583, 0.4309], ["O", "1a", 0.0424, 0.361, 0.9228], ["O", "1a", 0.3578, 0.8287, 0.894], ["O", "1a", 0.406, 0.3108, 0.4162], ["O", "1a", 0.5376, 0.8396, 0.4228], ["O", "1a", 0.8498, 0.3439, 0.2939], ["O", "1a", 0.9286, 0.8873, 0.3075]], "relaxed_in": "r²SCAN+U (U = 1.7 eV on Mn)", "starting_structure": "a calculated one from the Alexandria database"}, "values": {"infrared_active_lines": 27, "strongest_line_cm-1": 306, "its_intensity_km_per_mol": 1208, "total_intensity_km_per_mol": 9473, "highest_polar_longitudinal_frequency_cm-1": 662, "lines": [{"frequency_cm-1": 61, "symmetry": "A", "relative_intensity": 32, "raman_active": true, "kinetic_energy": "Bi 72%, O 19%"}, {"frequency_cm-1": 90, "symmetry": "A", "relative_intensity": 9, "raman_active": true, "kinetic_energy": "Bi 83%"}, {"frequency_cm-1": 101, "symmetry": "A", "relative_intensity": 6, "raman_active": true, "kinetic_energy": "Bi 78%"}, {"frequency_cm-1": 121, "symmetry": "A", "relative_intensity": 15, "raman_active": true, "kinetic_energy": "Bi 58%, In 18%, O 17%"}, {"frequency_cm-1": 139, "symmetry": "A", "relative_intensity": 21, "raman_active": true, "kinetic_energy": "Bi 44%, In 25%, O 18%"}, {"frequency_cm-1": 162, "symmetry": "A", "relative_intensity": 16, "raman_active": true, "kinetic_energy": "Bi 37%, In 36%, O 21%"}, {"frequency_cm-1": 199, "symmetry": "A", "relative_intensity": 16, "raman_active": true, "kinetic_energy": "Mn 35%, O 33%, In 25%"}, {"frequency_cm-1": 202, "symmetry": "A", "relative_intensity": 47, "raman_active": true, "kinetic_energy": "O 54%, In 26%, Mn 18%"}, {"frequency_cm-1": 211, "symmetry": "A", "relative_intensity": 41, "raman_active": true, "kinetic_energy": "O 40%, In 39%"}, {"frequency_cm-1": 230, "symmetry": "A", "relative_intensity": 69, "raman_active": true, "kinetic_energy": "O 57%, In 21%, Mn 16%"}, {"frequency_cm-1": 265, "symmetry": "A", "relative_intensity": 3, "raman_active": true, "kinetic_energy": "O 85%"}, {"frequency_cm-1": 273, "symmetry": "A", "relative_intensity": 48, "raman_active": true, "kinetic_energy": "O 91%"}, {"frequency_cm-1": 287, "symmetry": "A", "relative_intensity": 4, "raman_active": true, "kinetic_energy": "O 71%, Mn 20%"}, {"frequency_cm-1": 299, "symmetry": "A", "relative_intensity": 12, "raman_active": true, "kinetic_energy": "O 83%"}, {"frequency_cm-1": 306, "symmetry": "A", "relative_intensity": 100, "raman_active": true, "kinetic_energy": "O 81%"}, {"frequency_cm-1": 332, "symmetry": "A", "relative_intensity": 11, "raman_active": true, "kinetic_energy": "O 83%"}, {"frequency_cm-1": 338, "symmetry": "A", "relative_intensity": 69, "raman_active": true, "kinetic_energy": "O 73%, Mn 25%"}, {"frequency_cm-1": 357, "symmetry": "A", "relative_intensity": 39, "raman_active": true, "kinetic_energy": "O 88%"}, {"frequency_cm-1": 368, "symmetry": "A", "relative_intensity": 14, "raman_active": true, "kinetic_energy": "O 96%"}, {"frequency_cm-1": 393, "symmetry": "A", "relative_intensity": 47, "raman_active": true, "kinetic_energy": "O 79%, Mn 19%"}, {"frequency_cm-1": 396, "symmetry": "A", "relative_intensity": 17, "raman_active": true, "kinetic_energy": "O 89%"}, {"frequency_cm-1": 449, "symmetry": "A", "relative_intensity": 15, "raman_active": true, "kinetic_energy": "O 95%", "motion": "stretches Mn–O"}, {"frequency_cm-1": 480, "symmetry": "A", "relative_intensity": 7, "raman_active": true, "kinetic_energy": "O 97%"}, {"frequency_cm-1": 511, "symmetry": "A", "relative_intensity": 9, "raman_active": true, "kinetic_energy": "O 95%"}, {"frequency_cm-1": 556, "symmetry": "A", "relative_intensity": 64, "raman_active": true, "kinetic_energy": "O 89%", "motion": "stretches Mn–O"}, {"frequency_cm-1": 564, "symmetry": "A", "relative_intensity": 52, "raman_active": true, "kinetic_energy": "O 92%", "motion": "stretches Mn–O"}, {"frequency_cm-1": 653, "symmetry": "A", "relative_intensity": 2, "raman_active": true, "kinetic_energy": "O 100%", "motion": "stretches Mn–O"}]}, "ground_state": {"method": "r²SCAN+U", "program": "dft", "energy_above_hull_meV_per_atom": 49, "magnetic_order": "ferromagnetic"}, "notes_on_the_results": {"notes": ["The Born charges, as means over directions and each element's atoms, are 4.35 for Bi, 3.24 for Mn, 3.65 for In and −2.60 for O. A line's dipole needn't follow from the mean Born charges, since their principal values run from 2.52 to 3.76 for Mn and from −3.78 to −1.50 for O.", "The remaining notes are on the crystal's structure and ground state.", "The gap depends on the magnetic order: on the k-points of the final runs in r²SCAN+U, an order with opposed spins at +2.1 meV per Mn has a gap about 0.3 eV wider than the given order's."]}, "run_times": {"this_property": ["r²SCAN+U finite-difference Γ-point phonons with their ground state (10 atoms, 210 k-points, spin-polarised): 17 min on 16 vCPUs (Intel Xeon).", "r²SCAN+U single point with Berry-phase polarisation, 61 runs (10 atoms, 7×7×7 k-mesh, spin-polarised): 16 to 54 s each on 16 vCPUs, summing to 26 min.", "HSE06 single point (10 atoms, 4×4×4 k-mesh, spin-polarised): 1.8 min on 16 vCPUs (AMD EPYC).", "HSE06 DFPT permittivity and Born charges with their ground state (10 atoms, 4×4×4 k-mesh, further k-points of its own for the field's response, spin-polarised): 5.7 min on 32 vCPUs (Intel Xeon).", "Together these used 15 vCPU-hours."]}}